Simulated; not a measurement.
{"series": "Ions by the loss of O from MOCl, in the gas", "what_changes": "the central atom, M", "about": "These values are gathered from the members' own records, and the series may have further members that aren't given here. A pair of members is compared in the methods that have both. The methods disagree on it if two put it in opposite orders, each by more than any stated margin, and it's otherwise too close to tell if one is within that margin. Signs are counted likewise. A percentage is null where the mean size is within the margin. Agreement between methods doesn't show that they're right.", "quantities": [{"quantity": "the threshold at 0 K of dissociative attachment, with the electron on what is lost, in eV", "methods_and_checks": ["A threshold is the least energy that an electron has to bring for the parts at rest, with no barrier or resonance calculated, and a negative one means that the step gives out energy. Single points in PySCF, in a triple-zeta basis with diffuse functions (quadruple zeta for CCSD(T)), on ωB97X-D3(BJ) structures, with a shared spin–orbit shift and, unless the value is vertical, zero-point energy. A member may never have been made. Each ion has the lowest form that any start reached. Other isomers weren't searched for, and may lie lower. Thresholds of attachment aren't checked against measurements."], "members": [{"member": "e⁻ + ScOCl → ScCl + O⁻", "note": "The methods disagree on the spin of ScCl: the triplet is lower in PBE0-D3(BJ) and r²SCAN-D4, by up to 0.09 eV. The relaxed ScCl is taken as the singlet in every method. In ωB97M-V, ScCl is a mixture of spins (⟨S²⟩ is 0.41, against 0.00 for a pure singlet), and no energy is corrected for that.", "ωB97M-V": 5.43, "PBE0-D3(BJ)": 5.58, "r²SCAN-D4": 5.76, "B2GP-PLYP-D3(BJ)": 5.79, "CCSD(T)": 5.71}, {"member": "e⁻ + YOCl → YCl + O⁻", "ωB97M-V": 5.02, "PBE0-D3(BJ)": 5.29, "r²SCAN-D4": 5.64, "B2GP-PLYP-D3(BJ)": 5.21, "CCSD(T)": 5.09}, {"member": "e⁻ + LaOCl → LaCl + O⁻", "note": "The methods disagree on the spin of LaCl: the triplet is lower in r²SCAN-D4, by up to 0.02 eV. The relaxed LaCl is taken as the singlet in every method. In ωB97M-V, LaCl is a mixture of spins (⟨S²⟩ is 0.33, against 0.00 for a pure singlet), and no energy is corrected for that.", "ωB97M-V": 6.14, "PBE0-D3(BJ)": 6.1, "r²SCAN-D4": 6.15, "B2GP-PLYP-D3(BJ)": 6.2, "CCSD(T)": 6.32}, {"member": "e⁻ + LuOCl → LuCl + O⁻", "ωB97M-V": 3.94, "PBE0-D3(BJ)": 4.18, "r²SCAN-D4": 4.64, "B2GP-PLYP-D3(BJ)": 4.12, "CCSD(T)": 4.05}, {"member": "e⁻ + TiOCl → TiCl + O⁻", "note": "ωB97M-V is 0.42 eV from CCSD(T) for this value, so the main value is unsure. CCSD(T) is unsure, since its triples move it by 0.64 eV for this value.", "ωB97M-V": 5.4, "PBE0-D3(BJ)": 5.37, "r²SCAN-D4": 5.57, "B2GP-PLYP-D3(BJ)": 5.78, "CCSD(T)": 5.83}, {"member": "e⁻ + ZrOCl → ZrCl + O⁻", "note": "ωB97M-V is 0.38 eV from CCSD(T) for this value, so the main value is unsure. The doublet of ZrCl lies too close to its quartet to be sure of its spin.", "ωB97M-V": 6.31, "PBE0-D3(BJ)": 6.27, "r²SCAN-D4": 6.34, "B2GP-PLYP-D3(BJ)": 6.7, "CCSD(T)": 6.69}, {"member": "e⁻ + HfOCl → HfCl + O⁻", "note": "In the reference determinant of B2GP-PLYP-D3(BJ), HfCl is a mixture of spins (⟨S²⟩ is 0.90, against 0.75 for a pure doublet), which makes B2GP-PLYP-D3(BJ) less sure.", "ωB97M-V": 5.83, "PBE0-D3(BJ)": 6.17, "r²SCAN-D4": 6.4, "B2GP-PLYP-D3(BJ)": 6.29, "CCSD(T)": 6.06}, {"member": "e⁻ + VOCl → VCl + O⁻", "note": "ωB97M-V is 0.57 eV from CCSD(T) for this value, so the main value is unsure. CCSD(T) is unsure, since its triples move it by 0.76 eV for this value.", "ωB97M-V": 4.84, "PBE0-D3(BJ)": 4.84, "r²SCAN-D4": 4.97, "B2GP-PLYP-D3(BJ)": 5.31, "CCSD(T)": 5.41}, {"member": "e⁻ + NbOCl → NbCl + O⁻", "ωB97M-V": 5.94, "PBE0-D3(BJ)": 5.92, "r²SCAN-D4": 6.05, "B2GP-PLYP-D3(BJ)": 6.35, "CCSD(T)": 6.28}, {"member": "e⁻ + TaOCl → TaCl + O⁻", "note": "The methods disagree on the spin of TaOCl: the triplet is lower in PBE0-D3(BJ), by up to 0.03 eV. The relaxed TaOCl is taken as the singlet in every method. The methods disagree on the spin of TaCl: the quintet is lower in PBE0-D3(BJ) and r²SCAN-D4, by up to 0.22 eV. The relaxed TaCl is taken as the triplet in every method. Its own record has more doubts.", "ωB97M-V": 6.55, "PBE0-D3(BJ)": 6.85, "r²SCAN-D4": 7.16, "B2GP-PLYP-D3(BJ)": 7.04, "CCSD(T)": 6.82}, {"member": "e⁻ + CrOCl → CrCl + O⁻", "note": "ωB97M-V is 0.63 eV from CCSD(T) for this value, so the main value is unsure. CCSD(T) is unsure, since its triples move it by 0.78 eV for this value. Its own record has more doubts.", "ωB97M-V": 3.17, "PBE0-D3(BJ)": 3.25, "r²SCAN-D4": 3.74, "B2GP-PLYP-D3(BJ)": 3.18, "CCSD(T)": 3.8}, {"member": "e⁻ + MoOCl → MoCl + O⁻", "note": "ωB97M-V is 0.39 eV from CCSD(T) for this value, so the main value is unsure.", "ωB97M-V": 4.59, "PBE0-D3(BJ)": 4.59, "r²SCAN-D4": 4.8, "B2GP-PLYP-D3(BJ)": 5.03, "CCSD(T)": 4.97}, {"member": "e⁻ + WOCl → WCl + O⁻", "ωB97M-V": 5.98, "PBE0-D3(BJ)": 5.97, "r²SCAN-D4": 6.17, "B2GP-PLYP-D3(BJ)": 6.4, "CCSD(T)": 6.23}, {"member": "e⁻ + MnOCl → MnCl + O⁻", "note": "In ωB97M-V, MnOCl is a mixture of spins (⟨S²⟩ is 6.78, against 6.00 for a pure quintet), and no energy is corrected for that.", "ωB97M-V": 2.57, "PBE0-D3(BJ)": 2.57, "r²SCAN-D4": 2.77, "B2GP-PLYP-D3(BJ)": 2.4, "CCSD(T)": 2.56}, {"member": "e⁻ + ReOCl → ReCl + O⁻", "note": "The methods disagree on the spin of ReCl: in CCSD(T) the septet, at the anion's structure, is 0.11 eV below the relaxed quintet that is given, in electronic energy. The methods disagree on the spin of ReCl: the septet is lower in PBE0-D3(BJ) and r²SCAN-D4, by up to 0.31 eV. The relaxed ReCl is taken as the quintet in every method.", "ωB97M-V": 4.93, "PBE0-D3(BJ)": 5.2, "r²SCAN-D4": 5.64, "B2GP-PLYP-D3(BJ)": 5.45, "CCSD(T)": 5.22}, {"member": "e⁻ + FeOCl → FeCl + O⁻", "note": "The methods disagree on the spin of FeCl: the quartet is lower in ωB97M-V, by up to 0.14 eV. The relaxed FeCl is taken as the sextet in every method. ωB97M-V is 0.45 eV from CCSD(T) for this value, so the main value is unsure. Its own record has more doubts.", "ωB97M-V": 2.96, "PBE0-D3(BJ)": 3.07, "r²SCAN-D4": 3.59, "B2GP-PLYP-D3(BJ)": 3.25, "CCSD(T)": 3.41}, {"member": "e⁻ + RuOCl → RuCl + O⁻", "note": "The methods disagree on the spin of RuOCl: the doublet is lower in ωB97M-V, by up to 0.06 eV. The relaxed RuOCl is taken as the quartet in every method. ωB97M-V is 0.52 eV from CCSD(T) for this value, so the main value is unsure.", "ωB97M-V": 2.9, "PBE0-D3(BJ)": 3.22, "r²SCAN-D4": 3.71, "B2GP-PLYP-D3(BJ)": 3.5, "CCSD(T)": 3.42}, {"member": "e⁻ + OsOCl → OsCl + O⁻", "note": "ωB97M-V is 0.36 eV from CCSD(T) for this value, so the main value is unsure.", "ωB97M-V": 4.37, "PBE0-D3(BJ)": 4.54, "r²SCAN-D4": 4.81, "B2GP-PLYP-D3(BJ)": 4.88, "CCSD(T)": 4.74}, {"member": "e⁻ + CoOCl → CoCl + O⁻", "note": "ωB97M-V is 0.79 eV from CCSD(T) for this value, so the main value is unsure. In the reference determinant of CCSD(T), CoCl is a mixture of spins (⟨S²⟩ is 2.62, against 2.00 for a pure triplet), which makes CCSD(T) and B2GP-PLYP-D3(BJ) less sure. Its own record has more doubts.", "ωB97M-V": 2.39, "PBE0-D3(BJ)": 2.78, "r²SCAN-D4": 3.3, "B2GP-PLYP-D3(BJ)": 3.45, "CCSD(T)": 3.18}, {"member": "e⁻ + RhOCl → RhCl + O⁻", "note": "ωB97M-V is 0.50 eV from CCSD(T) for this value, so the main value is unsure. CCSD(T) is unsure, since its triples move it by 0.63 eV for this value.", "ωB97M-V": 2.06, "PBE0-D3(BJ)": 2.36, "r²SCAN-D4": 2.83, "B2GP-PLYP-D3(BJ)": 2.67, "CCSD(T)": 2.56}, {"member": "e⁻ + IrOCl → IrCl + O⁻", "note": "ωB97M-V is 0.64 eV from CCSD(T) for this value, so the main value is unsure. CCSD(T) is unsure, since its triples move it by 0.64 eV for this value. Its own record has more doubts.", "ωB97M-V": 3.46, "PBE0-D3(BJ)": 3.7, "r²SCAN-D4": 4.05, "B2GP-PLYP-D3(BJ)": 4.22, "CCSD(T)": 4.11}, {"member": "e⁻ + NiOCl → NiCl + O⁻", "note": "ωB97M-V is 0.67 eV from CCSD(T) for this value, so the main value is unsure. In the reference determinant of B2GP-PLYP-D3(BJ), NiCl is a mixture of spins (⟨S²⟩ is 1.59, against 0.75 for a pure doublet), which makes B2GP-PLYP-D3(BJ) less sure. Its own record has more doubts.", "ωB97M-V": 1.76, "PBE0-D3(BJ)": 2.14, "r²SCAN-D4": 2.78, "B2GP-PLYP-D3(BJ)": 2.24, "CCSD(T)": 2.43}, {"member": "e⁻ + PdOCl → PdCl + O⁻", "note": "ωB97M-V is 0.45 eV from CCSD(T) for this value, so the main value is unsure.", "ωB97M-V": 0.73, "PBE0-D3(BJ)": 1.18, "r²SCAN-D4": 1.76, "B2GP-PLYP-D3(BJ)": 0.99, "CCSD(T)": 1.18}, {"member": "e⁻ + PtOCl → PtCl + O⁻", "note": "The methods disagree on the spin of PtOCl: the quartet is lower in ωB97M-V, by up to 0.03 eV. The relaxed PtOCl is taken as the doublet in every method. ωB97M-V is 0.56 eV from CCSD(T) for this value, so the main value is unsure. Its own record has more doubts.", "ωB97M-V": 2.13, "PBE0-D3(BJ)": 2.58, "r²SCAN-D4": 3.26, "B2GP-PLYP-D3(BJ)": 2.5, "CCSD(T)": 2.69}, {"member": "e⁻ + BOCl → BCl + O⁻", "ωB97M-V": 6.72, "PBE0-D3(BJ)": 6.88, "r²SCAN-D4": 6.9, "B2GP-PLYP-D3(BJ)": 6.9, "CCSD(T)": 6.67}, {"member": "e⁻ + AlOCl → AlCl + O⁻", "ωB97M-V": 2.7, "PBE0-D3(BJ)": 2.78, "r²SCAN-D4": 3.06, "B2GP-PLYP-D3(BJ)": 3.0, "CCSD(T)": 2.95}, {"member": "e⁻ + GaOCl → GaCl + O⁻", "ωB97M-V": 1.42, "PBE0-D3(BJ)": 1.57, "r²SCAN-D4": 1.76, "B2GP-PLYP-D3(BJ)": 1.77, "CCSD(T)": 1.76}, {"member": "e⁻ + InOCl → InCl + O⁻", "ωB97M-V": 0.6, "PBE0-D3(BJ)": 0.7, "r²SCAN-D4": 0.88, "B2GP-PLYP-D3(BJ)": 0.81, "CCSD(T)": 0.84}, {"member": "e⁻ + ClCO → CCl + O⁻", "ωB97M-V": 5.77, "PBE0-D3(BJ)": 5.92, "r²SCAN-D4": 5.91, "B2GP-PLYP-D3(BJ)": 5.85, "CCSD(T)": 5.75}, {"member": "e⁻ + SiOCl → SiCl + O⁻", "ωB97M-V": 4.08, "PBE0-D3(BJ)": 4.12, "r²SCAN-D4": 4.33, "B2GP-PLYP-D3(BJ)": 4.22, "CCSD(T)": 4.17}, {"member": "e⁻ + GeOCl → GeCl + O⁻", "ωB97M-V": 2.47, "PBE0-D3(BJ)": 2.61, "r²SCAN-D4": 2.8, "B2GP-PLYP-D3(BJ)": 2.49, "CCSD(T)": 2.67}, {"member": "e⁻ + SnOCl → SnCl + O⁻", "ωB97M-V": 1.9, "PBE0-D3(BJ)": 1.98, "r²SCAN-D4": 2.08, "B2GP-PLYP-D3(BJ)": 1.92, "CCSD(T)": 1.95}, {"member": "e⁻ + PbOCl → PbCl + O⁻", "ωB97M-V": 1.16, "PBE0-D3(BJ)": 1.27, "r²SCAN-D4": 1.36, "B2GP-PLYP-D3(BJ)": 1.2, "CCSD(T)": 1.22}, {"member": "e⁻ + ClNO → NCl + O⁻", "ωB97M-V": 3.8, "PBE0-D3(BJ)": 3.81, "r²SCAN-D4": 3.86, "B2GP-PLYP-D3(BJ)": 3.82, "CCSD(T)": 3.87}, {"member": "e⁻ + POCl → PCl + O⁻", "ωB97M-V": 5.15, "PBE0-D3(BJ)": 4.9, "r²SCAN-D4": 4.93, "B2GP-PLYP-D3(BJ)": 5.06, "CCSD(T)": 5.1}, {"member": "e⁻ + AsOCl → AsCl + O⁻", "ωB97M-V": 3.65, "PBE0-D3(BJ)": 3.62, "r²SCAN-D4": 3.72, "B2GP-PLYP-D3(BJ)": 3.82, "CCSD(T)": 3.84}, {"member": "e⁻ + SbOCl → SbCl + O⁻", "ωB97M-V": 2.87, "PBE0-D3(BJ)": 2.9, "r²SCAN-D4": 3.03, "B2GP-PLYP-D3(BJ)": 3.15, "CCSD(T)": 3.15}, {"member": "e⁻ + BiOCl → BiCl + O⁻", "ωB97M-V": 1.79, "PBE0-D3(BJ)": 1.88, "r²SCAN-D4": 2.0, "B2GP-PLYP-D3(BJ)": 2.16, "CCSD(T)": 2.12}, {"member": "e⁻ + SOCl → SCl + O⁻", "ωB97M-V": 3.3, "PBE0-D3(BJ)": 3.43, "r²SCAN-D4": 3.54, "B2GP-PLYP-D3(BJ)": 3.32, "CCSD(T)": 3.3}, {"member": "e⁻ + SeOCl → SeCl + O⁻", "ωB97M-V": 2.37, "PBE0-D3(BJ)": 2.58, "r²SCAN-D4": 2.72, "B2GP-PLYP-D3(BJ)": 2.51, "CCSD(T)": 2.53}, {"member": "e⁻ + TeOCl → TeCl + O⁻", "ωB97M-V": 1.99, "PBE0-D3(BJ)": 2.2, "r²SCAN-D4": 2.37, "B2GP-PLYP-D3(BJ)": 2.17, "CCSD(T)": 2.24}], "agreement": {"margin": 0.05, "all methods": {"on_each_member's_sign": {"agree": 41, "disagree": 0}, "on_each_pair's_order": {"agree": 746, "disagree": 50, "too_close_to_tell": 24}}, "PBE0-D3(BJ) against ωB97M-V": {"on_each_member's_sign": {"agree": 41, "disagree": 0}, "on_each_pair's_order": {"agree": 792, "disagree": 11, "too_close_to_tell": 17}, "mean_difference": 0.14, "mean_absolute_difference_as_percent_of_the_mean_size": 4.3, "mean_absolute_difference_in_changes_between_members_as_percent_of_their_mean_size": 8.6}, "r²SCAN-D4 against ωB97M-V": {"on_each_member's_sign": {"agree": 41, "disagree": 0}, "on_each_pair's_order": {"agree": 768, "disagree": 30, "too_close_to_tell": 22}, "mean_difference": 0.39, "mean_absolute_difference_as_percent_of_the_mean_size": 10.9, "mean_absolute_difference_in_changes_between_members_as_percent_of_their_mean_size": 17.3}, "B2GP-PLYP-D3(BJ) against ωB97M-V": {"on_each_member's_sign": {"agree": 41, "disagree": 0}, "on_each_pair's_order": {"agree": 773, "disagree": 33, "too_close_to_tell": 14}, "mean_difference": 0.292, "mean_absolute_difference_as_percent_of_the_mean_size": 8.3, "mean_absolute_difference_in_changes_between_members_as_percent_of_their_mean_size": 13.3}, "CCSD(T) against ωB97M-V": {"on_each_member's_sign": {"agree": 41, "disagree": 0}, "on_each_pair's_order": {"agree": 780, "disagree": 22, "too_close_to_tell": 18}, "mean_difference": 0.287, "mean_absolute_difference_as_percent_of_the_mean_size": 7.9, "mean_absolute_difference_in_changes_between_members_as_percent_of_their_mean_size": 12.1}}}, {"quantity": "the threshold at 0 K of dissociative ionisation, in eV", "methods_and_checks": ["A threshold is the least energy that an electron has to bring for the parts at rest, with no barrier or resonance calculated, and a negative one means that the step gives out energy. Single points in PySCF, in a triple-zeta basis with diffuse functions (quadruple zeta for CCSD(T)), on ωB97X-D3(BJ) structures, with a shared spin–orbit shift and, unless the value is vertical, zero-point energy. A member may never have been made. Each ion has the lowest form that any start reached. Other isomers weren't searched for, and may lie lower. The check that follows covers only the members that are marked as within it. On 16 measured thresholds of dissociative ionisation (of halomethanes, three hydrides and three carbonyls), ωB97M-V is off by a mean of 0.25 eV (2.1%), which passes the limit of 3% that was set beforehand, as do its trends."], "members": [{"member": "e⁻ + ScOCl → ScCl⁺ + O + 2 e⁻", "note": "ωB97M-V is 0.41 eV from CCSD(T) for this value, so the main value is unsure. CCSD(T) is unsure, since its triples move it by 0.65 eV for this value.", "ωB97M-V": 13.37, "PBE0-D3(BJ)": 13.37, "r²SCAN-D4": 13.74, "B2GP-PLYP-D3(BJ)": 13.68, "CCSD(T)": 13.78}, {"member": "e⁻ + YOCl → YCl⁺ + O + 2 e⁻", "ωB97M-V": 13.09, "PBE0-D3(BJ)": 13.03, "r²SCAN-D4": 13.32, "B2GP-PLYP-D3(BJ)": 13.1, "CCSD(T)": 13.15}, {"member": "e⁻ + LaOCl → LaCl⁺ + O + 2 e⁻", "ωB97M-V": 13.23, "PBE0-D3(BJ)": 13.13, "r²SCAN-D4": 13.35, "B2GP-PLYP-D3(BJ)": 13.28, "CCSD(T)": 13.45}, {"member": "e⁻ + LuOCl → LuCl⁺ + O + 2 e⁻", "ωB97M-V": 12.64, "PBE0-D3(BJ)": 12.51, "r²SCAN-D4": 12.94, "B2GP-PLYP-D3(BJ)": 12.52, "CCSD(T)": 12.57}, {"member": "e⁻ + TiOCl → TiCl⁺ + O + 2 e⁻", "note": "ωB97M-V is 0.44 eV from CCSD(T) for this value, so the main value is unsure. CCSD(T) is unsure, since its triples move it by 0.80 eV for this value.", "ωB97M-V": 13.79, "PBE0-D3(BJ)": 13.8, "r²SCAN-D4": 14.24, "B2GP-PLYP-D3(BJ)": 14.12, "CCSD(T)": 14.22}, {"member": "e⁻ + ZrOCl → ZrCl⁺ + O + 2 e⁻", "ωB97M-V": 14.3, "PBE0-D3(BJ)": 14.26, "r²SCAN-D4": 14.49, "B2GP-PLYP-D3(BJ)": 14.53, "CCSD(T)": 14.56}, {"member": "e⁻ + HfOCl → HfCl⁺ + O + 2 e⁻", "note": "In ωB97M-V, HfCl⁺ is a mixture of spins (⟨S²⟩ is 0.39, against 0.00 for a pure singlet), and no energy is corrected for that.", "ωB97M-V": 14.29, "PBE0-D3(BJ)": 14.45, "r²SCAN-D4": 14.72, "B2GP-PLYP-D3(BJ)": 14.63, "CCSD(T)": 14.52}, {"member": "e⁻ + VOCl → VCl⁺ + O + 2 e⁻", "note": "ωB97M-V is 0.45 eV from CCSD(T) for this value, so the main value is unsure. CCSD(T) is unsure, since its triples move it by 0.93 eV for this value.", "ωB97M-V": 13.7, "PBE0-D3(BJ)": 13.7, "r²SCAN-D4": 14.03, "B2GP-PLYP-D3(BJ)": 14.05, "CCSD(T)": 14.15}, {"member": "e⁻ + NbOCl → NbCl⁺ + O + 2 e⁻", "note": "CCSD(T) is unsure, since its triples move it by 0.60 eV for this value.", "ωB97M-V": 14.58, "PBE0-D3(BJ)": 14.54, "r²SCAN-D4": 14.84, "B2GP-PLYP-D3(BJ)": 14.83, "CCSD(T)": 14.81}, {"member": "e⁻ + TaOCl → TaCl⁺ + O + 2 e⁻", "note": "The methods disagree on the spin of TaOCl: the triplet is lower in PBE0-D3(BJ), by up to 0.03 eV. The relaxed TaOCl is taken as the singlet in every method. CCSD(T) is unsure, since its triples move it by 0.61 eV for this value. Its own record has more doubts.", "ωB97M-V": 15.28, "PBE0-D3(BJ)": 15.13, "r²SCAN-D4": 15.45, "B2GP-PLYP-D3(BJ)": 15.48, "CCSD(T)": 15.41}, {"member": "e⁻ + CrOCl → CrCl⁺ + O + 2 e⁻", "note": "ωB97M-V is 0.56 eV from CCSD(T) for this value, so the main value is unsure. CCSD(T) is unsure, since its triples move it by 0.97 eV for this value. Its own record has more doubts.", "ωB97M-V": 12.84, "PBE0-D3(BJ)": 12.95, "r²SCAN-D4": 13.69, "B2GP-PLYP-D3(BJ)": 12.8, "CCSD(T)": 13.4}, {"member": "e⁻ + MoOCl → MoCl⁺ + O + 2 e⁻", "note": "ωB97M-V is 0.46 eV from CCSD(T) for this value, so the main value is unsure. CCSD(T) is unsure, since its triples move it by 0.74 eV for this value.", "ωB97M-V": 14.05, "PBE0-D3(BJ)": 14.1, "r²SCAN-D4": 14.6, "B2GP-PLYP-D3(BJ)": 14.44, "CCSD(T)": 14.5}, {"member": "e⁻ + WOCl → WCl⁺ + O + 2 e⁻", "ωB97M-V": 15.36, "PBE0-D3(BJ)": 15.31, "r²SCAN-D4": 15.64, "B2GP-PLYP-D3(BJ)": 15.62, "CCSD(T)": 15.53}, {"member": "e⁻ + MnOCl → MnCl⁺ + O + 2 e⁻", "note": "In ωB97M-V, MnOCl is a mixture of spins (⟨S²⟩ is 6.78, against 6.00 for a pure quintet), and no energy is corrected for that.", "ωB97M-V": 11.8, "PBE0-D3(BJ)": 11.8, "r²SCAN-D4": 12.19, "B2GP-PLYP-D3(BJ)": 11.62, "CCSD(T)": 11.84}, {"member": "e⁻ + ReOCl → ReCl⁺ + O + 2 e⁻", "note": "CCSD(T) is unsure, since its triples move it by 0.78 eV for this value. The spin–orbit shift, which is only rough for a transition metal's ions, is 0.39 eV for this value.", "ωB97M-V": 14.53, "PBE0-D3(BJ)": 14.32, "r²SCAN-D4": 14.79, "B2GP-PLYP-D3(BJ)": 14.79, "CCSD(T)": 14.54}, {"member": "e⁻ + FeOCl → FeCl⁺ + O + 2 e⁻", "note": "ωB97M-V is 0.56 eV from CCSD(T) for this value, so the main value is unsure. CCSD(T) is unsure, since its triples move it by 0.66 eV for this value. Its own record has more doubts.", "ωB97M-V": 12.25, "PBE0-D3(BJ)": 12.41, "r²SCAN-D4": 13.06, "B2GP-PLYP-D3(BJ)": 12.61, "CCSD(T)": 12.81}, {"member": "e⁻ + RuOCl → RuCl⁺ + O + 2 e⁻", "note": "The methods disagree on the spin of RuOCl: the doublet is lower in ωB97M-V, by up to 0.06 eV. The relaxed RuOCl is taken as the quartet in every method. CCSD(T) is unsure, since its triples move it by 0.68 eV for this value.", "ωB97M-V": 12.67, "PBE0-D3(BJ)": 12.73, "r²SCAN-D4": 13.25, "B2GP-PLYP-D3(BJ)": 13.05, "CCSD(T)": 12.93}, {"member": "e⁻ + OsOCl → OsCl⁺ + O + 2 e⁻", "note": "CCSD(T) is unsure, since its triples move it by 0.82 eV for this value.", "ωB97M-V": 14.46, "PBE0-D3(BJ)": 14.4, "r²SCAN-D4": 14.93, "B2GP-PLYP-D3(BJ)": 14.86, "CCSD(T)": 14.71}, {"member": "e⁻ + CoOCl → CoCl⁺ + O + 2 e⁻", "note": "ωB97M-V is 0.52 eV from CCSD(T) for this value, so the main value is unsure. CCSD(T) is unsure, since its triples move it by 0.72 eV for this value.", "ωB97M-V": 12.6, "PBE0-D3(BJ)": 12.74, "r²SCAN-D4": 13.49, "B2GP-PLYP-D3(BJ)": 13.09, "CCSD(T)": 13.12}, {"member": "e⁻ + RhOCl → RhCl⁺ + O + 2 e⁻", "note": "ωB97M-V is 0.36 eV from CCSD(T) for this value, so the main value is unsure. CCSD(T) is unsure, since its triples move it by 0.67 eV for this value.", "ωB97M-V": 12.55, "PBE0-D3(BJ)": 12.63, "r²SCAN-D4": 13.09, "B2GP-PLYP-D3(BJ)": 13.09, "CCSD(T)": 12.91}, {"member": "e⁻ + IrOCl → IrCl⁺ + O + 2 e⁻", "note": "ωB97M-V is 0.57 eV from CCSD(T) for this value, so the main value is unsure. CCSD(T) is unsure, since its triples move it by 0.87 eV for this value. Its own record has more doubts.", "ωB97M-V": 13.95, "PBE0-D3(BJ)": 14.03, "r²SCAN-D4": 14.59, "B2GP-PLYP-D3(BJ)": 14.69, "CCSD(T)": 14.53}, {"member": "e⁻ + NiOCl → NiCl⁺ + O + 2 e⁻", "note": "ωB97M-V is 0.55 eV from CCSD(T) for this value, so the main value is unsure. CCSD(T) is unsure, since its triples move it by 0.75 eV for this value.", "ωB97M-V": 12.45, "PBE0-D3(BJ)": 12.56, "r²SCAN-D4": 13.08, "B2GP-PLYP-D3(BJ)": 12.32, "CCSD(T)": 13.0}, {"member": "e⁻ + PdOCl → PdCl⁺ + O + 2 e⁻", "ωB97M-V": 12.0, "PBE0-D3(BJ)": 12.21, "r²SCAN-D4": 12.79, "B2GP-PLYP-D3(BJ)": 12.21, "CCSD(T)": 12.35}, {"member": "e⁻ + PtOCl → PtCl⁺ + O + 2 e⁻", "note": "The methods disagree on the spin of PtOCl: the quartet is lower in ωB97M-V, by up to 0.03 eV. The relaxed PtOCl is taken as the doublet in every method. ωB97M-V is 0.46 eV from CCSD(T) for this value, so the main value is unsure. Its own record has more doubts.", "ωB97M-V": 13.17, "PBE0-D3(BJ)": 13.42, "r²SCAN-D4": 14.1, "B2GP-PLYP-D3(BJ)": 13.42, "CCSD(T)": 13.63}, {"member": "e⁻ + BOCl → BCl⁺ + O + 2 e⁻", "ωB97M-V": 18.12, "PBE0-D3(BJ)": 17.95, "r²SCAN-D4": 17.94, "B2GP-PLYP-D3(BJ)": 18.02, "CCSD(T)": 18.06}, {"member": "e⁻ + AlOCl → AlCl⁺ + O + 2 e⁻", "ωB97M-V": 13.46, "PBE0-D3(BJ)": 13.28, "r²SCAN-D4": 13.52, "B2GP-PLYP-D3(BJ)": 13.51, "CCSD(T)": 13.59}, {"member": "e⁻ + GaOCl → GaCl⁺ + O + 2 e⁻", "ωB97M-V": 12.81, "PBE0-D3(BJ)": 12.75, "r²SCAN-D4": 13.08, "B2GP-PLYP-D3(BJ)": 12.98, "CCSD(T)": 13.1}, {"member": "e⁻ + ClCO → CCl⁺ + O + 2 e⁻", "ωB97M-V": 16.03, "PBE0-D3(BJ)": 16.36, "r²SCAN-D4": 16.5, "B2GP-PLYP-D3(BJ)": 16.11, "CCSD(T)": 15.93}, {"member": "e⁻ + SiOCl → SiCl⁺ + O + 2 e⁻", "ωB97M-V": 12.67, "PBE0-D3(BJ)": 12.93, "r²SCAN-D4": 13.3, "B2GP-PLYP-D3(BJ)": 12.87, "CCSD(T)": 12.86}, {"member": "e⁻ + GeOCl → GeCl⁺ + O + 2 e⁻", "ωB97M-V": 11.25, "PBE0-D3(BJ)": 11.4, "r²SCAN-D4": 11.77, "B2GP-PLYP-D3(BJ)": 11.2, "CCSD(T)": 11.44}, {"member": "e⁻ + SnOCl → SnCl⁺ + O + 2 e⁻", "ωB97M-V": 10.53, "PBE0-D3(BJ)": 10.54, "r²SCAN-D4": 10.81, "B2GP-PLYP-D3(BJ)": 10.42, "CCSD(T)": 10.5}, {"member": "e⁻ + PbOCl → PbCl⁺ + O + 2 e⁻", "ωB97M-V": 10.06, "PBE0-D3(BJ)": 10.07, "r²SCAN-D4": 10.32, "B2GP-PLYP-D3(BJ)": 9.96, "CCSD(T)": 10.02}, {"member": "e⁻ + ClNO → NCl⁺ + O + 2 e⁻", "ωB97M-V": 16.08, "PBE0-D3(BJ)": 16.18, "r²SCAN-D4": 16.38, "B2GP-PLYP-D3(BJ)": 16.04, "CCSD(T)": 16.03}, {"member": "e⁻ + POCl → PCl⁺ + O + 2 e⁻", "ωB97M-V": 15.65, "PBE0-D3(BJ)": 15.54, "r²SCAN-D4": 15.73, "B2GP-PLYP-D3(BJ)": 15.58, "CCSD(T)": 15.67}, {"member": "e⁻ + AsOCl → AsCl⁺ + O + 2 e⁻", "ωB97M-V": 13.99, "PBE0-D3(BJ)": 13.98, "r²SCAN-D4": 14.26, "B2GP-PLYP-D3(BJ)": 14.11, "CCSD(T)": 14.19}, {"member": "e⁻ + SbOCl → SbCl⁺ + O + 2 e⁻", "ωB97M-V": 12.69, "PBE0-D3(BJ)": 12.69, "r²SCAN-D4": 12.99, "B2GP-PLYP-D3(BJ)": 12.87, "CCSD(T)": 12.93}, {"member": "e⁻ + BiOCl → BiCl⁺ + O + 2 e⁻", "ωB97M-V": 11.43, "PBE0-D3(BJ)": 11.46, "r²SCAN-D4": 11.76, "B2GP-PLYP-D3(BJ)": 11.69, "CCSD(T)": 11.69}, {"member": "e⁻ + SOCl → SCl⁺ + O + 2 e⁻", "ωB97M-V": 14.35, "PBE0-D3(BJ)": 14.33, "r²SCAN-D4": 14.48, "B2GP-PLYP-D3(BJ)": 14.21, "CCSD(T)": 14.29}, {"member": "e⁻ + SeOCl → SeCl⁺ + O + 2 e⁻", "ωB97M-V": 13.17, "PBE0-D3(BJ)": 13.22, "r²SCAN-D4": 13.45, "B2GP-PLYP-D3(BJ)": 13.15, "CCSD(T)": 13.25}, {"member": "e⁻ + TeOCl → TeCl⁺ + O + 2 e⁻", "ωB97M-V": 12.35, "PBE0-D3(BJ)": 12.4, "r²SCAN-D4": 12.64, "B2GP-PLYP-D3(BJ)": 12.36, "CCSD(T)": 12.48}], "agreement": {"margin": 0.05, "all methods": {"on_each_member's_sign": {"agree": 40, "disagree": 0}, "on_each_pair's_order": {"agree": 691, "disagree": 53, "too_close_to_tell": 36}}, "PBE0-D3(BJ) against ωB97M-V": {"on_each_member's_sign": {"agree": 40, "disagree": 0}, "on_each_pair's_order": {"agree": 746, "disagree": 9, "too_close_to_tell": 25}, "mean_difference": 0.0255, "mean_absolute_difference_as_percent_of_the_mean_size": 0.7, "mean_absolute_difference_in_changes_between_members_as_percent_of_their_mean_size": 8.0}, "r²SCAN-D4 against ωB97M-V": {"on_each_member's_sign": {"agree": 40, "disagree": 0}, "on_each_pair's_order": {"agree": 717, "disagree": 33, "too_close_to_tell": 30}, "mean_difference": 0.394, "mean_absolute_difference_as_percent_of_the_mean_size": 3.0, "mean_absolute_difference_in_changes_between_members_as_percent_of_their_mean_size": 15.6}, "B2GP-PLYP-D3(BJ) against ωB97M-V": {"on_each_member's_sign": {"agree": 40, "disagree": 0}, "on_each_pair's_order": {"agree": 729, "disagree": 26, "too_close_to_tell": 25}, "mean_difference": 0.158, "mean_absolute_difference_as_percent_of_the_mean_size": 1.6, "mean_absolute_difference_in_changes_between_members_as_percent_of_their_mean_size": 14.2}, "CCSD(T) against ωB97M-V": {"on_each_member's_sign": {"agree": 40, "disagree": 0}, "on_each_pair's_order": {"agree": 727, "disagree": 19, "too_close_to_tell": 34}, "mean_difference": 0.221, "mean_absolute_difference_as_percent_of_the_mean_size": 1.8, "mean_absolute_difference_in_changes_between_members_as_percent_of_their_mean_size": 13.4}}}, {"quantity": "the threshold at 0 K of dissociative attachment, with the electron on what remains, in eV", "methods_and_checks": ["A threshold is the least energy that an electron has to bring for the parts at rest, with no barrier or resonance calculated, and a negative one means that the step gives out energy. Single points in PySCF, in a triple-zeta basis with diffuse functions (quadruple zeta for CCSD(T)), on ωB97X-D3(BJ) structures, with a shared spin–orbit shift and, unless the value is vertical, zero-point energy. A member may never have been made. Each ion has the lowest form that any start reached. Other isomers weren't searched for, and may lie lower. Thresholds of attachment aren't checked against measurements."], "members": [{"member": "e⁻ + ScOCl → ScCl⁻ + O", "ωB97M-V": 5.8, "PBE0-D3(BJ)": 5.81, "r²SCAN-D4": 6.22, "B2GP-PLYP-D3(BJ)": 6.05, "CCSD(T)": 5.95}, {"member": "e⁻ + YOCl → YCl⁻ + O", "ωB97M-V": 5.98, "PBE0-D3(BJ)": 5.89, "r²SCAN-D4": 6.11, "B2GP-PLYP-D3(BJ)": 6.11, "CCSD(T)": 5.93}, {"member": "e⁻ + LaOCl → LaCl⁻ + O", "note": "In the reference determinant of B2GP-PLYP-D3(BJ), LaCl⁻ is a mixture of spins (⟨S²⟩ is 1.04, against 0.75 for a pure doublet), which makes B2GP-PLYP-D3(BJ) less sure.", "ωB97M-V": 6.72, "PBE0-D3(BJ)": 6.53, "r²SCAN-D4": 6.73, "B2GP-PLYP-D3(BJ)": 6.68, "CCSD(T)": 6.63}, {"member": "e⁻ + LuOCl → LuCl⁻ + O", "ωB97M-V": 5.23, "PBE0-D3(BJ)": 5.11, "r²SCAN-D4": 5.57, "B2GP-PLYP-D3(BJ)": 5.26, "CCSD(T)": 5.06}, {"member": "e⁻ + TiOCl → TiCl⁻ + O", "note": "CCSD(T) is unsure, since its triples move it by 0.70 eV for this value.", "ωB97M-V": 5.71, "PBE0-D3(BJ)": 5.76, "r²SCAN-D4": 6.18, "B2GP-PLYP-D3(BJ)": 6.03, "CCSD(T)": 5.93}, {"member": "e⁻ + ZrOCl → ZrCl⁻ + O", "note": "In the reference determinant of B2GP-PLYP-D3(BJ), ZrCl⁻ is a mixture of spins (⟨S²⟩ is 2.22, against 2.00 for a pure triplet), which makes B2GP-PLYP-D3(BJ) less sure.", "ωB97M-V": 6.65, "PBE0-D3(BJ)": 6.69, "r²SCAN-D4": 6.93, "B2GP-PLYP-D3(BJ)": 6.99, "CCSD(T)": 6.79}, {"member": "e⁻ + HfOCl → HfCl⁻ + O", "ωB97M-V": 6.97, "PBE0-D3(BJ)": 7.03, "r²SCAN-D4": 7.29, "B2GP-PLYP-D3(BJ)": 7.3, "CCSD(T)": 7.07}, {"member": "e⁻ + VOCl → VCl⁻ + O", "note": "ωB97M-V is 0.37 eV from CCSD(T) for this value, so the main value is unsure. CCSD(T) is unsure, since its triples move it by 0.84 eV for this value.", "ωB97M-V": 5.14, "PBE0-D3(BJ)": 5.26, "r²SCAN-D4": 5.6, "B2GP-PLYP-D3(BJ)": 5.55, "CCSD(T)": 5.51}, {"member": "e⁻ + NbOCl → NbCl⁻ + O", "note": "CCSD(T) is unsure, since its triples move it by 0.63 eV for this value. The quartet of NbCl⁻ lies too close to its sextet to be sure of its spin.", "ωB97M-V": 6.39, "PBE0-D3(BJ)": 6.18, "r²SCAN-D4": 6.38, "B2GP-PLYP-D3(BJ)": 6.76, "CCSD(T)": 6.6}, {"member": "e⁻ + TaOCl → TaCl⁻ + O", "note": "The methods disagree on the spin of TaOCl: the triplet is lower in PBE0-D3(BJ), by up to 0.03 eV. The relaxed TaOCl is taken as the singlet in every method. In ωB97M-V, TaOCl is a mixture of spins (⟨S²⟩ is 0.64, against 0.00 for a pure singlet), and no energy is corrected for that. Its own record has more doubts.", "ωB97M-V": 6.86, "PBE0-D3(BJ)": 6.96, "r²SCAN-D4": 7.35, "B2GP-PLYP-D3(BJ)": 7.22, "CCSD(T)": 7.03}, {"member": "e⁻ + CrOCl → CrCl⁻ + O", "note": "ωB97M-V is 0.48 eV from CCSD(T) for this value, so the main value is unsure. CCSD(T) is unsure, since its triples move it by 0.91 eV for this value. Its own record has more doubts.", "ωB97M-V": 3.6, "PBE0-D3(BJ)": 3.49, "r²SCAN-D4": 4.05, "B2GP-PLYP-D3(BJ)": 3.49, "CCSD(T)": 4.08}, {"member": "e⁻ + MoOCl → MoCl⁻ + O", "note": "CCSD(T) is unsure, since its triples move it by 0.72 eV for this value. The quintet of MoCl⁻ lies too close to its septet to be sure of its spin.", "ωB97M-V": 4.93, "PBE0-D3(BJ)": 4.82, "r²SCAN-D4": 5.11, "B2GP-PLYP-D3(BJ)": 5.33, "CCSD(T)": 5.13}, {"member": "e⁻ + WOCl → WCl⁻ + O", "ωB97M-V": 5.77, "PBE0-D3(BJ)": 5.99, "r²SCAN-D4": 6.37, "B2GP-PLYP-D3(BJ)": 6.23, "CCSD(T)": 5.95}, {"member": "e⁻ + MnOCl → MnCl⁻ + O", "note": "In ωB97M-V, MnOCl is a mixture of spins (⟨S²⟩ is 6.78, against 6.00 for a pure quintet), and no energy is corrected for that.", "ωB97M-V": 2.5, "PBE0-D3(BJ)": 2.73, "r²SCAN-D4": 3.15, "B2GP-PLYP-D3(BJ)": 2.41, "CCSD(T)": 2.54}, {"member": "e⁻ + ReOCl → ReCl⁻ + O", "note": "CCSD(T) is unsure, since its triples move it by 0.66 eV for this value. The spin–orbit shift, which is only rough for a transition metal's ions, is 0.39 eV for this value.", "ωB97M-V": 4.84, "PBE0-D3(BJ)": 5.02, "r²SCAN-D4": 5.54, "B2GP-PLYP-D3(BJ)": 5.27, "CCSD(T)": 4.9}, {"member": "e⁻ + FeOCl → FeCl⁻ + O", "note": "ωB97M-V is 0.50 eV from CCSD(T) for this value, so the main value is unsure. The quartet of FeOCl lies too close to its sextet to be sure of its spin.", "ωB97M-V": 2.67, "PBE0-D3(BJ)": 2.92, "r²SCAN-D4": 3.42, "B2GP-PLYP-D3(BJ)": 3.13, "CCSD(T)": 3.17}, {"member": "e⁻ + RuOCl → RuCl⁻ + O", "note": "The methods disagree on the spin of RuOCl: the doublet is lower in ωB97M-V, by up to 0.06 eV. The relaxed RuOCl is taken as the quartet in every method. CCSD(T) is unsure, since its triples move it by 0.63 eV for this value.", "ωB97M-V": 3.13, "PBE0-D3(BJ)": 3.26, "r²SCAN-D4": 3.69, "B2GP-PLYP-D3(BJ)": 3.47, "CCSD(T)": 3.24}, {"member": "e⁻ + OsOCl → OsCl⁻ + O", "note": "CCSD(T) is unsure, since its triples move it by 0.72 eV for this value.", "ωB97M-V": 4.12, "PBE0-D3(BJ)": 4.17, "r²SCAN-D4": 4.54, "B2GP-PLYP-D3(BJ)": 4.51, "CCSD(T)": 4.21}, {"member": "e⁻ + CoOCl → CoCl⁻ + O", "note": "ωB97M-V is 0.49 eV from CCSD(T) for this value, so the main value is unsure.", "ωB97M-V": 2.5, "PBE0-D3(BJ)": 2.69, "r²SCAN-D4": 3.22, "B2GP-PLYP-D3(BJ)": 3.12, "CCSD(T)": 2.99}, {"member": "e⁻ + RhOCl → RhCl⁻ + O", "note": "ωB97M-V is 0.36 eV from CCSD(T) for this value, so the main value is unsure. CCSD(T) is unsure, since its triples move it by 0.65 eV for this value. Its own record has more doubts.", "ωB97M-V": 2.02, "PBE0-D3(BJ)": 2.23, "r²SCAN-D4": 2.67, "B2GP-PLYP-D3(BJ)": 2.64, "CCSD(T)": 2.38}, {"member": "e⁻ + IrOCl → IrCl⁻ + O", "note": "CCSD(T) is unsure, since its triples move it by 0.79 eV for this value. In the reference determinant of CCSD(T), IrOCl is a mixture of spins (⟨S²⟩ is 0.26, against 0.00 for a pure singlet), which makes CCSD(T) less sure. Its own record has more doubts.", "ωB97M-V": 3.18, "PBE0-D3(BJ)": 3.23, "r²SCAN-D4": 3.6, "B2GP-PLYP-D3(BJ)": 3.72, "CCSD(T)": 3.51}, {"member": "e⁻ + NiOCl → NiCl⁻ + O", "note": "The methods disagree on the spin of NiCl⁻: the singlet is lower in B2GP-PLYP-D3(BJ), by up to 0.49 eV. The relaxed NiCl⁻ is taken as the triplet in every method. ωB97M-V is 0.54 eV from CCSD(T) for this value, so the main value is unsure. Its own record has more doubts.", "ωB97M-V": 1.89, "PBE0-D3(BJ)": 2.07, "r²SCAN-D4": 2.63, "B2GP-PLYP-D3(BJ)": 1.94, "CCSD(T)": 2.43}, {"member": "e⁻ + PdOCl → PdCl⁻ + O", "ωB97M-V": 0.28, "PBE0-D3(BJ)": 0.66, "r²SCAN-D4": 1.25, "B2GP-PLYP-D3(BJ)": 0.24, "CCSD(T)": 0.5}, {"member": "e⁻ + PtOCl → PtCl⁻ + O", "note": "The methods disagree on the spin of PtOCl: the quartet is lower in ωB97M-V, by up to 0.03 eV. The relaxed PtOCl is taken as the doublet in every method. In ωB97M-V, PtOCl is a mixture of spins (⟨S²⟩ is 0.93, against 0.75 for a pure doublet), and no energy is corrected for that.", "ωB97M-V": 1.57, "PBE0-D3(BJ)": 1.79, "r²SCAN-D4": 2.37, "B2GP-PLYP-D3(BJ)": 1.5, "CCSD(T)": 1.66}, {"member": "e⁻ + BOCl → BCl⁻ + O", "ωB97M-V": 8.31, "PBE0-D3(BJ)": 8.12, "r²SCAN-D4": 8.2, "B2GP-PLYP-D3(BJ)": 8.34, "CCSD(T)": 8.19}, {"member": "e⁻ + AlOCl → AlCl⁻ + O", "ωB97M-V": 4.16, "PBE0-D3(BJ)": 3.87, "r²SCAN-D4": 4.23, "B2GP-PLYP-D3(BJ)": 4.28, "CCSD(T)": 4.2}, {"member": "e⁻ + GaOCl → GaCl⁻ + O", "ωB97M-V": 2.73, "PBE0-D3(BJ)": 2.66, "r²SCAN-D4": 2.92, "B2GP-PLYP-D3(BJ)": 2.98, "CCSD(T)": 2.97}, {"member": "e⁻ + ClCO → CCl⁻ + O", "ωB97M-V": 6.08, "PBE0-D3(BJ)": 6.02, "r²SCAN-D4": 6.04, "B2GP-PLYP-D3(BJ)": 6.04, "CCSD(T)": 5.98}, {"member": "e⁻ + SiOCl → SiCl⁻ + O", "ωB97M-V": 4.43, "PBE0-D3(BJ)": 4.18, "r²SCAN-D4": 4.46, "B2GP-PLYP-D3(BJ)": 4.44, "CCSD(T)": 4.34}, {"member": "e⁻ + GeOCl → GeCl⁻ + O", "ωB97M-V": 2.71, "PBE0-D3(BJ)": 2.65, "r²SCAN-D4": 2.89, "B2GP-PLYP-D3(BJ)": 2.62, "CCSD(T)": 2.77}, {"member": "e⁻ + SnOCl → SnCl⁻ + O", "ωB97M-V": 2.07, "PBE0-D3(BJ)": 1.97, "r²SCAN-D4": 2.12, "B2GP-PLYP-D3(BJ)": 1.99, "CCSD(T)": 1.98}, {"member": "e⁻ + PbOCl → PbCl⁻ + O", "ωB97M-V": 1.43, "PBE0-D3(BJ)": 1.39, "r²SCAN-D4": 1.53, "B2GP-PLYP-D3(BJ)": 1.38, "CCSD(T)": 1.37}, {"member": "e⁻ + ClNO → NCl⁻ + O", "note": "In ωB97M-V the form found of NCl⁻ lies 0.07 eV above N and Cl⁻, so it's at best metastable, and a loose complex of those would be lower.", "ωB97M-V": 4.59, "PBE0-D3(BJ)": 4.61, "r²SCAN-D4": 4.8, "B2GP-PLYP-D3(BJ)": 4.57, "CCSD(T)": 4.6}, {"member": "e⁻ + POCl → PCl⁻ + O", "ωB97M-V": 5.44, "PBE0-D3(BJ)": 5.18, "r²SCAN-D4": 5.37, "B2GP-PLYP-D3(BJ)": 5.36, "CCSD(T)": 5.35}, {"member": "e⁻ + AsOCl → AsCl⁻ + O", "ωB97M-V": 3.81, "PBE0-D3(BJ)": 3.74, "r²SCAN-D4": 3.98, "B2GP-PLYP-D3(BJ)": 3.96, "CCSD(T)": 3.95}, {"member": "e⁻ + SbOCl → SbCl⁻ + O", "ωB97M-V": 2.78, "PBE0-D3(BJ)": 2.78, "r²SCAN-D4": 3.06, "B2GP-PLYP-D3(BJ)": 3.06, "CCSD(T)": 3.03}, {"member": "e⁻ + BiOCl → BiCl⁻ + O", "ωB97M-V": 1.53, "PBE0-D3(BJ)": 1.6, "r²SCAN-D4": 1.9, "B2GP-PLYP-D3(BJ)": 1.91, "CCSD(T)": 1.86}, {"member": "e⁻ + SOCl → SCl⁻ + O", "ωB97M-V": 2.29, "PBE0-D3(BJ)": 2.44, "r²SCAN-D4": 2.68, "B2GP-PLYP-D3(BJ)": 2.29, "CCSD(T)": 2.21}, {"member": "e⁻ + SeOCl → SeCl⁻ + O", "ωB97M-V": 1.45, "PBE0-D3(BJ)": 1.61, "r²SCAN-D4": 1.88, "B2GP-PLYP-D3(BJ)": 1.51, "CCSD(T)": 1.49}, {"member": "e⁻ + TeOCl → TeCl⁻ + O", "ωB97M-V": 1.16, "PBE0-D3(BJ)": 1.3, "r²SCAN-D4": 1.62, "B2GP-PLYP-D3(BJ)": 1.28, "CCSD(T)": 1.31}], "agreement": {"margin": 0.05, "all methods": {"on_each_member's_sign": {"agree": 40, "disagree": 0}, "on_each_pair's_order": {"agree": 725, "disagree": 35, "too_close_to_tell": 20}}, "PBE0-D3(BJ) against ωB97M-V": {"on_each_member's_sign": {"agree": 40, "disagree": 0}, "on_each_pair's_order": {"agree": 753, "disagree": 10, "too_close_to_tell": 17}, "mean_difference": 0.0247, "mean_absolute_difference_as_percent_of_the_mean_size": 3.4, "mean_absolute_difference_in_changes_between_members_as_percent_of_their_mean_size": 8.0}, "r²SCAN-D4 against ωB97M-V": {"on_each_member's_sign": {"agree": 40, "disagree": 0}, "on_each_pair's_order": {"agree": 736, "disagree": 26, "too_close_to_tell": 18}, "mean_difference": 0.356, "mean_absolute_difference_as_percent_of_the_mean_size": 9.2, "mean_absolute_difference_in_changes_between_members_as_percent_of_their_mean_size": 13.5}, "B2GP-PLYP-D3(BJ) against ωB97M-V": {"on_each_member's_sign": {"agree": 40, "disagree": 0}, "on_each_pair's_order": {"agree": 742, "disagree": 17, "too_close_to_tell": 21}, "mean_difference": 0.189, "mean_absolute_difference_as_percent_of_the_mean_size": 5.6, "mean_absolute_difference_in_changes_between_members_as_percent_of_their_mean_size": 11.0}, "CCSD(T) against ωB97M-V": {"on_each_member's_sign": {"agree": 40, "disagree": 0}, "on_each_pair's_order": {"agree": 745, "disagree": 11, "too_close_to_tell": 24}, "mean_difference": 0.134, "mean_absolute_difference_as_percent_of_the_mean_size": 4.5, "mean_absolute_difference_in_changes_between_members_as_percent_of_their_mean_size": 9.3}}}]}